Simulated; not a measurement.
{"formula": "BiVO2(SeO3)2", "space_group": "P2_1/c", "property": "relaxed structure and ground state", "method": {"name": "PBE+D3", "program": "dft", "in_general": "The crystal is relaxed with density functional theory in a plane-wave PAW code, using PBE+D3, with spin. That is PBE, a GGA functional, with the D3(BJ) correction for dispersion forces. DFT starts from a learned potential's guess (PET-MAD or PET-OMat) where that lies near the starting structure, and from the starting structure too where the guess goes far. A few collinear magnetic orders are tried wherever a moment survives, and the relaxation keeps the starting symmetry unless such an order lowers it. All this is at 0 K, for perfectly ordered crystals, without zero-point energy, spin–orbit coupling or a Hubbard U.", "caveats": ["Spin–orbit coupling, which is left out, may narrow this gap. In our tests on 266 insulators with bismuth, pooled over methods from PBE and r²SCAN to hybrids and G₀W₀, it took 0.45 eV off the gap in the median, and up to 1.7."]}, "values": {"volume_Å3_per_atom": 13.93, "density_g_per_cm3": 5.42, "formation_energy_eV_per_atom": -1.358, "band_gap_eV": 2.33, "least_direct_gap_eV": 2.52, "magnetic_order": "none"}, "structure": {"cell": {"a": 6.818, "b": 7.179, "c": 27.314, "beta": 90.1}, "sites": [["Bi", "4e", 0.0748, 0.2307, 0.2877], ["Bi", "4e", 0.3755, 0.7274, 0.3167], ["V", "4e", 0.3604, 0.0389, 0.5564], ["V", "4e", 0.3866, 0.5216, 0.5583], ["Se", "4e", 0.0287, 0.2496, 0.4256], ["Se", "4e", 0.1122, 0.2301, 0.1687], ["Se", "4e", 0.2111, 0.7486, 0.9549], ["Se", "4e", 0.4543, 0.7326, 0.1794], ["O", "4e", 0.0189, 0.5957, 0.8016], ["O", "4e", 0.0308, 0.5608, 0.3026], ["O", "4e", 0.0408, 0.7357, 0.134], ["O", "4e", 0.0973, 0.5615, 0.0493], ["O", "4e", 0.1026, 0.5572, 0.5538], ["O", "4e", 0.1997, 0.7426, 0.3936], ["O", "4e", 0.3004, 0.2468, 0.0367], ["O", "4e", 0.3055, 0.2207, 0.2098], ["O", "4e", 0.3, 0.7285, 0.2296], ["O", "4e", 0.3638, 0.5591, 0.4696], ["O", "4e", 0.3672, 0.556, 0.9656], ["O", "4e", 0.3745, 0.0599, 0.3077], ["O", "4e", 0.375, 0.0975, 0.8043], ["O", "4e", 0.3872, 0.0682, 0.6152], ["O", "4e", 0.417, 0.0415, 0.1155], ["O", "4e", 0.4299, 0.7517, 0.5586]], "relaxed_in": "PBE+D3", "starting_structure": "a measured one from the Crystallography Open Database", "before_relaxation": {"space_group": "P2_1/c", "cell": {"a": 6.782, "b": 7.176, "c": 27.047, "beta": 90.3}, "sites": [["Bi", "4e", 0.0743, 0.2338, 0.289], ["Bi", "4e", 0.3823, 0.7316, 0.3182], ["V", "4e", 0.3599, 0.0396, 0.5529], ["V", "4e", 0.387, 0.5223, 0.5569], ["Se", "4e", 0.0298, 0.249, 0.4252], ["Se", "4e", 0.1079, 0.2353, 0.1683], ["Se", "4e", 0.2087, 0.7496, 0.9566], ["Se", "4e", 0.4562, 0.7366, 0.1801], ["O", "4e", 0.0179, 0.5936, 0.8022], ["O", "4e", 0.0274, 0.5639, 0.3044], ["O", "4e", 0.0385, 0.7354, 0.1347], ["O", "4e", 0.0947, 0.5642, 0.0505], ["O", "4e", 0.1004, 0.5615, 0.5552], ["O", "4e", 0.209, 0.747, 0.3954], ["O", "4e", 0.2946, 0.2479, 0.0342], ["O", "4e", 0.3042, 0.2288, 0.2076], ["O", "4e", 0.3075, 0.7336, 0.2304], ["O", "4e", 0.3613, 0.5626, 0.4719], ["O", "4e", 0.3646, 0.5622, 0.9705], ["O", "4e", 0.3732, 0.0655, 0.3074], ["O", "4e", 0.3741, 0.0946, 0.8054], ["O", "4e", 0.3984, 0.0696, 0.612], ["O", "4e", 0.4186, 0.0487, 0.114], ["O", "4e", 0.4385, 0.7485, 0.5601]]}}, "measured": ["The calculation began from the structure of COD 4315916 (Li et al., Inorganic Chemistry, 2010, doi:10.1021/ic100462r)."], "notes_on_the_results": {"notes": ["Relaxed BiVO₂(SeO₃)₂: space group P2_1/c, 96 atoms in the primitive cell, 13.93 Å³ per atom, 5.42 g/cm³", "Neighbours: Bi1 and Bi2 have 9 O at 2.28 to 2.87 Å. V1 has 5 O (2 at 1.63 to 1.68 and 3 at 1.94 to 2.12 Å, the nearest two 103° apart) [VO₅ square pyramid; 1 more O at 2.57 Å]. V2 has 6 O (2 at 1.64 to 1.68, 3 at 1.95 to 2.10 and 1 at 2.44 Å, the nearest two 104° apart) [VO₆ octahedron, uneven bonds, angles 73 to 104°]. Se1, Se2, Se3 and Se4 have 3 O at 1.68 to 1.77 Å [SeO₃ trigonal pyramid]. O1 has 1 Se at 1.74 Å and 3 Bi (1 at 2.40, 1 at 2.77 and 1 at 2.81 Å). O2 has 1 Se at 1.74 Å and 3 Bi (1 at 2.42, 1 at 2.66 and 1 at 2.84 Å). O3 and O6 have 1 Se at 1.68 to 1.70 Å and 1 Bi at 2.28 to 2.42 Å (Se–O–Bi 143 to 148°). O4, O5 and O11 have 1 Se at 1.74 to 1.77 Å and 1 V at 1.94 to 1.96 Å (Se–O–V 125 to 135°). O7 and O16 have 2 V (1 at 1.68 and 1 at 2.10 to 2.12 Å) (133 to 157° apart). O8 has 1 Se at 1.73 Å and 2 Bi at 2.29 and 2.65 Å. O9, O12 and O13 have 1 Se at 1.73 to 1.74 Å and 2 Bi at 2.36 to 2.60 Å. O10 has 1 Se at 1.77 Å and 2 V at 1.95 and 2.44 Å. O14 and O15 have 1 V at 1.63 to 1.64 Å and 1 Bi at 2.68 to 2.87 Å (V–O–Bi 140 to 149°). The shortest V–V distance is 3.47 Å.", "The strongest bonds, judged by their lengths, form a three-dimensional network, which would be layers without the V–O bonds of 2.44 Å or more.", "DFT ends in this structure both from the starting structure and from a learned potential's guess.", "Formation energy: −1.358 eV per atom, from rhombohedral Bi (space group R-3m), bcc V (space group Im-3m), trigonal Se (space group P3_121) and O₂ molecules.", "Magnetism: no moments survive from a start with parallel spins.", "Band gap (PBE+D3): 2.33 eV, indirect, from the zone-boundary point k = (0.5, 0.5, 0) to Γ. The least direct gap is 2.52 eV, at a point near k = (0, 0.27, 0). Spin–orbit coupling, which is left out, may narrow this gap. In our tests on 266 insulators with bismuth, pooled over methods from PBE and r²SCAN to hybrids and G₀W₀, it took 0.45 eV off the gap in the median, and up to 1.7. Here k is in the reciprocal axes of the conventional cell."]}, "run_times": {"this_calculation": ["The learned potential PET-OMat, first guess at the structure, which DFT may not use (96 atoms): 28 s on 4 vCPUs (Intel Xeon).", "PBE+D3 single point, 3 runs (96 atoms): from 48 s (12 k-points, spin-polarised) to 2.3 min (32 k-points) on 16 vCPUs (AMD EPYC), summing to 3.9 min.", "PBE+D3 relaxation, 2 runs (96 atoms): 57 s (12 k-points, 9 steps) and 2.2 min (9 k-points, 8 steps) on 16 vCPUs (AMD EPYC).", "PBE+D3 single point with band energies, 2 runs (96 atoms, 12 k-points): 48 s (bands at 32 k-points) and 1.9 min (bands at 33 k-points) on 16 vCPUs.", "s-dftd3, D3 dispersion energies at several volumes (96 atoms): 2 s on 4 vCPUs (AMD EPYC).", "Together these used 2.6 vCPU-hours."]}}